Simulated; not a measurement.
{"material": "amorphous SiO₂/largely crystalline HfO₂ with an oxide layer of 75% Sr and 25% Lu", "family": "dipole layers between amorphous silica and largely crystalline hafnia", "design": {"dopant": "Sr", "codopant": "Lu", "share": 25}, "added_cations_1e14_per_cm2": {"Lu": 1.81, "Sr": 5.44}, "method": "Learned potentials made this structure. NEP89 quenched the two films, and PET-MAD relaxed them, and then, with every mass set to 25 u, melted the middle of the stack at 5000 K, held it at 3200 K for 4.5 ps, cooled it to 1400 K in 9 ps and then to 100 K, and relaxed it. r²SCAN at 500 eV (PAW, Γ point, dipole correction) then relaxed it for up to 12 steps, towards 0.12 eV/Å. Atoms tagged 0 stayed where the potentials put them, and those tagged 2 moved as one body. The undoped stacks' and crystalline oxides' values were calculated beforehand in the DFT code, with the same PAW files. A threshold shift is the vacuum step of a blank, which is the same stack with a layer of HfO₂, less this stack's.", "check_against_measurements": "This method missed its check: for six elements, differences between mean shifts were 0.32 V off, where 0.25 was allowed and predicting no change gives 0.44. That supports a large change's direction, and not its size. The other quantities are unchecked. No measured shift was compared for Lu. Measured with Sr alone, in other stacks: the most negative of five caps of unknown dose (Kirsch et al., Applied Physics Letters, 2008), whose shifts were 0.25 to 0.6 V in size (Sivasubramani et al., VLSI Symposium 2007).", "limits": "There is no silicon channel, gate metal or fixed charge, and the layer was put at the interface by hand. The potentials have no explicit long-range electrostatics. PET-MAD's energies favour large dipoles more than r²SCAN's do, so it probably exaggerates differences between layers. The slab's free faces can set its gap. The melt's height is fixed by an assumed volume for each oxide, which the added thickness mostly repeats.", "note": "This is one small glass. Its step scatters from glass to glass by 0.6 to 1.2 V, depending on the layer, so only the mean of many is a prediction. A state's shares are as the DFT code divides it among the atoms, and another division would give other shares.", "zero_of_the_shifts": "The blank only adds HfO₂ to HfO₂, which should shift nothing, yet its vacuum step lies 0.26 ± 0.05 V from that of the stack with no layer, for an unknown cause. So the zero of these shifts is unsure by about that much, and those from the blank were mostly more negative than the measured ones.", "threshold_shift_of_all_cells_V": {"mean": -1.041, "standard_error": 0.085, "cells": 128, "mean_from_the_stack_with_no_layer": -0.776}, "r2SCAN": {"vacuum_step_hafnia_less_silica_eV": -0.917, "slab_gap_eV": 3.922, "highest_filled_state_shares": {"O": 0.92, "Si": 0.03, "Hf": 0.0, "Lu": 0.02, "Sr": 0.03}, "lowest_empty_state_shares": {"O": 0.4, "Si": 0.0, "Hf": 0.59, "Lu": 0.0, "Sr": 0.01}, "threshold_shift_V": -0.049, "largest_force_left_eV_per_angstrom": 1.634, "dopants": {"Lu": {"effective_coordination_number": 4.84, "oxygen_bond_angstrom": 2.179, "share_of_its_oxygens_on_Si": 0.7, "share_of_its_oxygens_on_Hf": 0.2}, "Sr": {"effective_coordination_number": 4.8, "oxygen_bond_angstrom": 2.48, "share_of_its_oxygens_on_Si": 0.48, "share_of_its_oxygens_on_Hf": 0.52}}, "Si_O_Si_bridges": 42, "oxygens_on_one_Si": 12, "O_O_bonds": 0}, "HSE06_on_that_structure": {"vacuum_step_hafnia_less_silica_eV": -1.031, "slab_gap_eV": 5.015}, "structure_from_the_learned_potentials": {"cell_angstrom": [10.5, 10.5, 29.0], "elements": "O Si Si Si O O O Si O O O O O O O Si O O Si Si O O Si O O Si O O Si O Si O Si O Si O O O Si O O O O O Si Si O O O Si O O O O Si O O Si O O O O O Si O Si O Si Si Si O O O O Hf O O O Hf Hf O Hf O Hf Hf O O Hf O O O O Hf O O O O Hf Hf O O O Hf O O Hf O O O O Hf O Hf Hf O O Hf Hf Hf O O O O O O O O O Hf O O Hf Hf Hf Hf O O O O Hf O O O O O Lu O O O O Sr O O Sr Sr Lu Sr O O Sr Sr", "tags": "00010101100101010011101101110001011110000001000010010101011110101100010112121211111222221212111212222222112122211212121121221211112122121122211111111111111111111", "positions_angstrom": [[7.743, 0.365, 5.605], [9.655, 6.299, 8.224], [7.18, 1.645, 6.48], [7.307, 9.806, 11.74], [1.966, 5.513, 5.807], [2.771, 3.903, 9.84], [10.245, 7.582, 7.439], [2.0, 8.908, 10.264], [2.442, 1.298, 10.882], [6.762, 8.245, 5.411], [7.498, 1.3, 8.058], [0.764, 9.862, 10.708], [8.402, 5.485, 7.574], [4.725, 5.877, 15.042], [0.429, 5.288, 8.146], [0.191, 6.576, 10.819], [3.124, 0.401, 6.832], [3.268, 7.054, 7.57], [8.909, 7.367, 13.094], [2.102, 4.407, 11.285], [5.118, 7.199, 12.167], [9.973, 4.476, 5.854], [4.592, 5.986, 11.196], [3.915, 8.774, 13.847], [5.882, 6.712, 7.398], [8.787, 4.305, 13.572], [7.293, 9.975, 10.125], [8.098, 0.591, 12.321], [1.796, 0.036, 7.702], [5.55, 1.588, 6.281], [4.544, 6.226, 8.156], [1.454, 7.387, 10.238], [3.195, 3.532, 8.248], [9.428, 6.643, 9.789], [9.356, 1.686, 12.353], [10.202, 1.425, 13.708], [8.656, 3.178, 12.401], [1.057, 1.199, 8.596], [6.973, 10.341, 8.607], [4.412, 6.795, 5.272], [4.245, 4.676, 7.774], [9.366, 8.758, 5.42], [4.045, 2.17, 8.357], [3.052, 5.723, 11.713], [7.913, 9.271, 6.0], [8.308, 4.665, 6.176], [7.144, 5.593, 5.373], [2.264, 9.379, 8.747], [2.171, 3.462, 12.581], [2.872, 6.86, 5.992], [5.365, 10.351, 8.249], [4.681, 6.534, 9.704], [7.734, 9.245, 7.649], [3.342, 8.926, 11.206], [6.051, 6.814, 5.786], [10.202, 1.67, 10.959], [7.751, 3.126, 6.15], [5.209, 5.946, 16.58], [9.249, 7.829, 14.579], [10.316, 7.231, 12.255], [8.256, 5.824, 13.016], [1.903, 3.441, 7.236], [7.941, 8.42, 12.281], [0.908, 4.65, 6.713], [0.626, 5.034, 11.054], [4.48, 8.73, 12.364], [0.64, 10.018, 6.731], [0.274, 8.526, 6.239], [4.538, 0.976, 7.399], [1.026, 0.962, 10.293], [1.712, 7.989, 5.602], [5.707, 9.84, 12.168], [0.81, 7.67, 19.97], [2.165, 5.833, 21.907], [9.91, 2.307, 19.616], [10.138, 2.338, 21.701], [0.773, 0.589, 20.002], [2.166, 9.334, 21.91], [4.547, 2.348, 19.559], [4.484, 5.917, 19.698], [3.45, 4.193, 19.575], [9.959, 5.839, 19.638], [0.738, 9.438, 17.965], [3.631, 9.332, 23.308], [6.296, 0.589, 22.206], [7.411, 2.34, 21.908], [4.883, 5.838, 21.723], [6.296, 7.587, 22.206], [0.72, 2.357, 18.089], [4.926, 0.586, 23.68], [3.339, 9.41, 17.772], [7.742, 4.089, 23.724], [9.967, 9.375, 19.587], [6.027, 2.274, 18.225], [0.787, 4.059, 20.027], [7.408, 9.339, 21.911], [5.99, 4.218, 20.014], [3.631, 2.332, 23.308], [8.888, 2.338, 23.288], [10.18, 7.588, 23.655], [7.74, 0.59, 23.723], [10.136, 5.837, 21.7], [3.63, 5.832, 23.305], [4.883, 9.338, 21.724], [3.452, 7.637, 19.733], [2.017, 0.688, 17.919], [2.483, 7.582, 23.724], [8.425, 5.818, 18.04], [2.483, 4.083, 23.723], [4.926, 7.584, 23.681], [1.051, 0.583, 22.188], [8.816, 7.596, 19.875], [1.992, 7.776, 18.057], [1.051, 4.082, 22.186], [5.953, 0.597, 20.095], [2.483, 0.582, 23.728], [7.356, 3.985, 18.514], [8.888, 5.836, 23.288], [1.952, 3.947, 18.075], [0.912, 5.844, 18.184], [10.182, 4.084, 23.656], [8.749, 0.56, 19.768], [10.179, 0.587, 23.656], [4.926, 4.086, 23.682], [6.078, 7.291, 19.933], [4.884, 2.339, 21.725], [7.607, 4.043, 14.651], [6.996, 0.376, 16.316], [4.507, 9.46, 19.612], [3.424, 0.638, 19.675], [2.166, 2.331, 21.91], [7.396, 7.701, 18.416], [1.05, 7.584, 22.186], [8.887, 9.337, 23.288], [7.267, 0.562, 18.308], [7.41, 5.838, 21.909], [1.727, 4.175, 16.096], [8.791, 4.101, 19.934], [7.741, 7.587, 23.722], [6.296, 4.088, 22.206], [10.136, 9.337, 21.701], [10.254, 4.37, 14.207], [8.497, 2.399, 18.004], [1.563, 7.506, 16.163], [5.432, 4.667, 11.49], [5.896, 4.82, 13.574], [6.242, 7.198, 16.743], [1.583, 0.953, 15.979], [4.997, 3.035, 13.775], [3.948, 6.168, 17.63], [2.566, 6.687, 14.214], [3.317, 2.353, 17.834], [6.002, 4.633, 17.081], [5.15, 9.264, 15.954], [9.939, 10.026, 15.647], [1.295, 2.751, 14.532], [10.15, 5.925, 16.067], [8.594, 9.267, 17.927], [6.026, 9.337, 18.313], [4.393, 2.216, 11.635], [6.051, 2.457, 15.75]]}, "structure_after_r2SCAN": {"cell_angstrom": [10.5, 10.5, 29.0], "elements": "O Si Si Si O O O Si O O O O O O O Si O O Si Si O O Si O O Si O O Si O Si O Si O Si O O O Si O O O O O Si Si O O O Si O O O O Si O O Si O O O O O Si O Si O Si Si Si O O O O Hf O O O Hf Hf O Hf O Hf Hf O O Hf O O O O Hf O O O O Hf Hf O O O Hf O O Hf O O O O Hf O Hf Hf O O Hf Hf Hf O O O O O O O O O Hf O O Hf Hf Hf Hf O O O O Hf O O O O O Lu O O O O Sr O O Sr Sr Lu Sr O O Sr Sr", "tags": "00010101100101010011101101110001011110000001000010010101011110101100010112121211111222221212111212222222112122211212121121221211112122121122211111111111111111111", "positions_angstrom": [[7.743, 0.365, 5.605], [9.655, 6.299, 8.224], [7.18, 1.645, 6.48], [7.293, 9.78, 11.736], [1.966, 5.513, 5.807], [2.772, 3.918, 9.807], [10.245, 7.582, 7.439], [2.002, 8.918, 10.263], [2.414, 1.361, 10.873], [6.762, 8.245, 5.411], [7.498, 1.3, 8.058], [0.785, 9.886, 10.726], [8.402, 5.485, 7.574], [4.942, 5.8, 14.869], [0.429, 5.288, 8.146], [0.189, 6.588, 10.785], [3.124, 0.401, 6.832], [3.268, 7.054, 7.57], [8.861, 7.344, 12.978], [2.098, 4.428, 11.235], [5.12, 7.173, 12.131], [9.973, 4.476, 5.854], [4.573, 6.02, 11.101], [3.849, 8.703, 13.808], [5.882, 6.712, 7.398], [8.762, 4.272, 13.617], [7.248, 10.017, 10.133], [8.163, 0.494, 12.341], [1.796, 0.036, 7.702], [5.55, 1.588, 6.281], [4.544, 6.226, 8.156], [1.449, 7.4, 10.211], [3.195, 3.532, 8.248], [9.411, 6.653, 9.776], [9.353, 1.66, 12.336], [10.32, 1.442, 13.604], [8.582, 3.112, 12.477], [1.057, 1.199, 8.596], [6.973, 10.341, 8.607], [4.412, 6.795, 5.272], [4.245, 4.676, 7.774], [9.366, 8.758, 5.42], [4.045, 2.17, 8.357], [3.064, 5.724, 11.666], [7.913, 9.271, 6.0], [8.308, 4.665, 6.176], [7.144, 5.593, 5.373], [2.264, 9.379, 8.747], [2.175, 3.493, 12.52], [2.872, 6.86, 5.992], [5.365, 10.351, 8.249], [4.618, 6.684, 9.662], [7.734, 9.245, 7.649], [3.346, 8.928, 11.187], [6.051, 6.814, 5.786], [10.149, 1.679, 10.911], [7.751, 3.126, 6.15], [5.234, 6.484, 16.335], [9.143, 7.901, 14.435], [10.307, 7.234, 12.215], [8.262, 5.776, 12.919], [1.903, 3.441, 7.236], [7.888, 8.324, 12.103], [0.908, 4.65, 6.713], [0.629, 5.05, 11.001], [4.456, 8.695, 12.351], [0.64, 10.018, 6.731], [0.274, 8.526, 6.239], [4.538, 0.976, 7.399], [1.006, 0.99, 10.294], [1.712, 7.989, 5.602], [5.709, 9.788, 12.212], [0.909, 8.038, 19.607], [2.262, 6.229, 21.551], [10.006, 2.691, 19.251], [10.235, 2.734, 21.344], [0.885, 0.998, 19.626], [2.262, 9.73, 21.554], [4.651, 2.749, 19.285], [4.707, 6.279, 19.263], [3.573, 4.634, 19.178], [10.045, 6.257, 19.3], [0.828, 9.817, 17.637], [3.728, 9.728, 22.951], [6.392, 0.985, 21.849], [7.508, 2.737, 21.552], [4.98, 6.235, 21.367], [6.392, 7.983, 21.85], [0.802, 2.731, 17.678], [5.023, 0.982, 23.324], [3.39, 9.782, 17.517], [7.838, 4.485, 23.368], [10.018, 9.796, 19.212], [6.133, 2.793, 17.98], [0.893, 4.42, 19.66], [7.505, 9.735, 21.554], [6.113, 4.583, 19.784], [3.728, 2.728, 22.951], [8.985, 2.734, 22.932], [10.277, 7.984, 23.299], [7.837, 0.986, 23.367], [10.233, 6.233, 21.344], [3.727, 6.229, 22.949], [4.98, 9.734, 21.368], [3.593, 7.972, 19.432], [2.116, 1.025, 17.739], [2.58, 7.978, 23.368], [8.511, 6.198, 17.701], [2.58, 4.479, 23.367], [5.023, 7.98, 23.324], [1.148, 0.979, 21.832], [8.917, 8.024, 19.448], [2.086, 8.1, 17.754], [1.148, 4.478, 21.829], [6.04, 1.0, 19.722], [2.58, 0.978, 23.372], [7.481, 4.406, 18.268], [8.985, 6.232, 22.932], [2.052, 4.327, 17.77], [0.98, 6.187, 17.841], [10.278, 4.48, 23.3], [8.845, 0.962, 19.419], [10.275, 0.983, 23.3], [5.023, 4.482, 23.326], [6.233, 7.695, 19.564], [4.981, 2.735, 21.368], [7.582, 4.196, 14.722], [6.632, 0.989, 16.081], [4.6, 9.806, 19.287], [3.528, 1.016, 19.385], [2.263, 2.727, 21.554], [7.482, 8.138, 17.987], [1.147, 7.98, 21.83], [8.984, 9.733, 22.932], [7.295, 1.004, 17.926], [7.507, 6.234, 21.552], [1.992, 4.562, 15.763], [8.897, 4.513, 19.65], [7.838, 7.983, 23.366], [6.392, 4.484, 21.85], [10.233, 9.733, 21.344], [10.24, 4.371, 14.196], [8.596, 2.826, 17.701], [1.456, 7.896, 15.841], [5.477, 4.724, 11.215], [6.081, 4.928, 13.293], [6.303, 7.696, 16.258], [1.91, 1.179, 15.712], [5.079, 3.19, 13.483], [3.853, 6.89, 17.146], [2.708, 6.448, 14.306], [3.428, 2.718, 17.556], [5.816, 5.394, 17.422], [5.071, 9.792, 15.654], [10.586, 9.923, 15.207], [1.327, 2.872, 14.439], [10.137, 6.154, 15.811], [8.639, 9.726, 17.524], [6.107, 9.714, 17.979], [4.443, 2.277, 11.46], [5.419, 2.991, 15.75]]}, "run_times": ["melt and quench of 2 cells with the learned potential PET-MAD, 64 runs (161 atoms): 2,335 to 5,266 s each on 4 vCPUs (AMD EPYC, Intel Xeon).", "r²SCAN relaxation, 128 runs (161 atoms): 110 to 1,275 s each on 16 vCPUs (AMD EPYC, Intel Xeon).", "HSE06 single point, 4 runs (161 atoms): 382 to 676 s each on 16 vCPUs (AMD EPYC)."]}